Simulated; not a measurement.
{"formula": "ZrRu6Ga5", "space_group": "Cmmm", "property": "Bader charges", "method": {"name": "r²SCAN, with Bader's analysis of the density", "program": "our DFT code", "known_error": "In our tests on over 100 crystals, our DFT code's and VASP's mean charges of an element differed by 0.01 e in the median, and by about 0.3 e at most, in perchlorates, where our DFT code's match a calculation with all the electrons."}, "notes": ["Sites are numbered by element in the order of the structure's list, and are given only where an element's atoms differ by 0.05 e or more.", "A Bader charge is not an oxidation state: in a salt it's usually smaller, and in an alloy it also counts how the atoms share the space.", "Our own script averages the atoms' charges, and gives any maximum of the density on a bond between two like atoms of a non-metal or metalloid to those atoms.", "Electrons between the atoms, as in an electride, count as an atom's unless the density has a maximum there."], "caution": "The crystal's structure or ground state is in some doubt; see the notes after the results.", "values": {"mean_charges_e": {"Zr": 1.62, "Ru": -0.64, "Ga": 0.45}, "charges_of_unlike_sites_e": {"Ru1": -0.74, "Ru2": -0.59, "Ga1": 0.44, "Ga2": 0.38, "Ga3": 0.52}, "mean_basin_volumes_Å3": {"Zr": 11.6, "Ru": 16.7, "Ga": 11.4}}, "structure": {"cell": {"a": 4.316, "b": 12.871, "c": 6.094}, "sites": [["Zr", "2a", 0, 0, 0], ["Ru", "4l", 0, 0.5, 0.2656], ["Ru", "8n", 0, 0.1737, 0.2544], ["Ga", "2d", 0, 0, 0.5], ["Ga", "4i", 0, 0.338, 0], ["Ga", "4j", 0, 0.3353, 0.5]], "relaxed_in": "r²SCAN", "starting_structure": "a calculated one from the Alexandria database"}, "ground_state": {"method": "r²SCAN", "program": "our DFT code", "energy_above_hull_meV_per_atom": 0, "magnetic_order": "ferromagnetic", "kind_of_order_is_decided_in_this_method": false}, "notes_on_the_results": {"notes": ["The remaining notes are on the crystal's structure and ground state.", "The magnetic order is undecided, since the lowest states are too close to rank with confidence. DFT often gives a metal weak moments that the real one lacks, so this one's may not be real."]}, "run_times": {"this_property": ["Our DFT code, r²SCAN single point with Bader charges (12 atoms, 540 k-points, spin-polarised): 71 s on 16 vCPUs (AMD EPYC)."]}}